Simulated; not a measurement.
{"series": "dissociative adsorption, as the face changes (reaction: H₂S(g) → SH* + H*; crystal: Ge; cover of the other sites: H)", "what_changes": "the face", "about": "These values are gathered from the members' own records, and the series may have further members that aren't given here. A pair of members is compared in the methods that have both. The methods disagree on it if two put it in opposite orders, each by more than any stated margin, and it's otherwise too close to tell if one is within that margin. Signs are counted likewise. A percentage is null where the mean size is within the margin. Agreement between methods doesn't show that they're right.", "quantities": [{"quantity": "the barrier from the lowest earlier minimum on the surface to the saddle, in eV", "methods_and_checks": ["Plane-wave PAW DFT on slabs in the DFT code, with no zero-point terms. A learned potential proposed the structures, r²SCAN+rVV10 converged them, and any other method is a single point on those. This sort of step missed our check against measurements. Against 3 measured activation energies of hydrides' and HCl's sticking on Si(001) and Ge(001), with zero-point terms added and the lowest of our mechanisms for each, r²SCAN+rVV10 was off by 0.33 eV on average (98% of their mean size), and too low in each. On the same structures the error was 0.26 eV (77%) in HSE06-D3(BJ), 0.21 eV (62%) in rev-vdW-DF2, 0.19 eV (57%) in RPBE. An apparent activation energy of sticking is only a rough measure of the saddle's energy from the gas. RPBE has no dispersion term, so can put a state that dispersion binds, as it does a large adsorbed molecule, far too high. The methods' agreement is therefore also counted without it. A value “on a cluster” is a hybrid's on the slab, corrected to the named method on a cluster that is cut from it, and so isn't independent of that hybrid's."], "members": [{"member": "(001)-2×1, at the two atoms of one dimer (bare Ge and bare Ge)", "r²SCAN+rVV10": 0.2, "HSE06-D3(BJ)": 0.27, "rev-vdW-DF2": 0.28, "RPBE": 0.3, "ωB97M-V on a cluster": 0.5}, {"member": "(110), at two bonded surface atoms (bare Ge and bare Ge)", "r²SCAN+rVV10": 0.4, "CCSD(T) on a cluster": 0.6, "HSE06-D3(BJ)": 0.51, "rev-vdW-DF2": 0.51, "RPBE": 0.47, "ωB97M-V on a cluster": 0.72}], "agreement": {"margin": 0.03, "all methods but RPBE and ωB97M-V on a cluster and CCSD(T) on a cluster": {"on_each_member's_sign": {"agree": 2, "disagree": 0}, "on_each_pair's_order": {"agree": 1, "disagree": 0}}, "all methods": {"on_each_member's_sign": {"agree": 2, "disagree": 0}, "on_each_pair's_order": {"agree": 1, "disagree": 0}}, "HSE06-D3(BJ) against r²SCAN+rVV10": {"on_each_member's_sign": {"agree": 2, "disagree": 0}, "on_each_pair's_order": {"agree": 1, "disagree": 0}, "mean_difference": 0.09, "mean_absolute_difference_as_percent_of_the_mean_size": 30.0, "mean_absolute_difference_in_changes_between_members_as_percent_of_their_mean_size": 20.0}, "rev-vdW-DF2 against r²SCAN+rVV10": {"on_each_member's_sign": {"agree": 2, "disagree": 0}, "on_each_pair's_order": {"agree": 1, "disagree": 0}, "mean_difference": 0.095, "mean_absolute_difference_as_percent_of_the_mean_size": 31.7, "mean_absolute_difference_in_changes_between_members_as_percent_of_their_mean_size": 15.0}, "RPBE against r²SCAN+rVV10": {"on_each_member's_sign": {"agree": 2, "disagree": 0}, "on_each_pair's_order": {"agree": 1, "disagree": 0}, "mean_difference": 0.085, "mean_absolute_difference_as_percent_of_the_mean_size": 28.3, "mean_absolute_difference_in_changes_between_members_as_percent_of_their_mean_size": 15.0}, "ωB97M-V on a cluster against r²SCAN+rVV10": {"on_each_member's_sign": {"agree": 2, "disagree": 0}, "on_each_pair's_order": {"agree": 1, "disagree": 0}, "mean_difference": 0.31, "mean_absolute_difference_as_percent_of_the_mean_size": 103.3, "mean_absolute_difference_in_changes_between_members_as_percent_of_their_mean_size": 10.0}}}, {"quantity": "the largest rise on the whole way from the reactants to the products, any desorption included, in eV", "methods_and_checks": ["Plane-wave PAW DFT on slabs in the DFT code, with no zero-point terms. A learned potential proposed the structures, r²SCAN+rVV10 converged them, and any other method is a single point on those. This sort of step missed our check against measurements. Against 3 measured activation energies of hydrides' and HCl's sticking on Si(001) and Ge(001), with zero-point terms added and the lowest of our mechanisms for each, r²SCAN+rVV10 was off by 0.33 eV on average (98% of their mean size), and too low in each. On the same structures the error was 0.26 eV (77%) in HSE06-D3(BJ), 0.21 eV (62%) in rev-vdW-DF2, 0.19 eV (57%) in RPBE. An apparent activation energy of sticking is only a rough measure of the saddle's energy from the gas. RPBE has no dispersion term, so can put a state that dispersion binds, as it does a large adsorbed molecule, far too high. The methods' agreement is therefore also counted without it. A value “on a cluster” is a hybrid's on the slab, corrected to the named method on a cluster that is cut from it, and so isn't independent of that hybrid's."], "members": [{"member": "(001)-2×1, at the two atoms of one dimer (bare Ge and bare Ge)", "r²SCAN+rVV10": 0.2, "HSE06-D3(BJ)": 0.27, "rev-vdW-DF2": 0.28, "RPBE": 0.3, "ωB97M-V on a cluster": 0.5}, {"member": "(110), at two bonded surface atoms (bare Ge and bare Ge)", "r²SCAN+rVV10": 0.4, "CCSD(T) on a cluster": 0.6, "HSE06-D3(BJ)": 0.51, "rev-vdW-DF2": 0.51, "RPBE": 0.47, "ωB97M-V on a cluster": 0.72}], "agreement": {"margin": 0.03, "all methods but RPBE and ωB97M-V on a cluster and CCSD(T) on a cluster": {"on_each_member's_sign": {"agree": 2, "disagree": 0}, "on_each_pair's_order": {"agree": 1, "disagree": 0}}, "all methods": {"on_each_member's_sign": {"agree": 2, "disagree": 0}, "on_each_pair's_order": {"agree": 1, "disagree": 0}}, "HSE06-D3(BJ) against r²SCAN+rVV10": {"on_each_member's_sign": {"agree": 2, "disagree": 0}, "on_each_pair's_order": {"agree": 1, "disagree": 0}, "mean_difference": 0.09, "mean_absolute_difference_as_percent_of_the_mean_size": 30.0, "mean_absolute_difference_in_changes_between_members_as_percent_of_their_mean_size": 20.0}, "rev-vdW-DF2 against r²SCAN+rVV10": {"on_each_member's_sign": {"agree": 2, "disagree": 0}, "on_each_pair's_order": {"agree": 1, "disagree": 0}, "mean_difference": 0.095, "mean_absolute_difference_as_percent_of_the_mean_size": 31.7, "mean_absolute_difference_in_changes_between_members_as_percent_of_their_mean_size": 15.0}, "RPBE against r²SCAN+rVV10": {"on_each_member's_sign": {"agree": 2, "disagree": 0}, "on_each_pair's_order": {"agree": 1, "disagree": 0}, "mean_difference": 0.085, "mean_absolute_difference_as_percent_of_the_mean_size": 28.3, "mean_absolute_difference_in_changes_between_members_as_percent_of_their_mean_size": 15.0}, "ωB97M-V on a cluster against r²SCAN+rVV10": {"on_each_member's_sign": {"agree": 2, "disagree": 0}, "on_each_pair's_order": {"agree": 1, "disagree": 0}, "mean_difference": 0.31, "mean_absolute_difference_as_percent_of_the_mean_size": 103.3, "mean_absolute_difference_in_changes_between_members_as_percent_of_their_mean_size": 10.0}}}, {"quantity": "the saddle's energy from the gas, in eV", "methods_and_checks": ["Plane-wave PAW DFT on slabs in the DFT code, with no zero-point terms. A learned potential proposed the structures, r²SCAN+rVV10 converged them, and any other method is a single point on those. This sort of step missed our check against measurements. Against 3 measured activation energies of hydrides' and HCl's sticking on Si(001) and Ge(001), with zero-point terms added and the lowest of our mechanisms for each, r²SCAN+rVV10 was off by 0.33 eV on average (98% of their mean size), and too low in each. On the same structures the error was 0.26 eV (77%) in HSE06-D3(BJ), 0.21 eV (62%) in rev-vdW-DF2, 0.19 eV (57%) in RPBE. An apparent activation energy of sticking is only a rough measure of the saddle's energy from the gas. RPBE has no dispersion term, so can put a state that dispersion binds, as it does a large adsorbed molecule, far too high. The methods' agreement is therefore also counted without it. A value “on a cluster” is a hybrid's on the slab, corrected to the named method on a cluster that is cut from it, and so isn't independent of that hybrid's."], "members": [{"member": "(001)-2×1, at the two atoms of one dimer (bare Ge and bare Ge)", "r²SCAN+rVV10": -0.47, "HSE06-D3(BJ)": -0.45, "rev-vdW-DF2": -0.31, "RPBE": 0.07, "ωB97M-V on a cluster": -0.2}, {"member": "(110), at two bonded surface atoms (bare Ge and bare Ge)", "r²SCAN+rVV10": -0.32, "CCSD(T) on a cluster": -0.11, "HSE06-D3(BJ)": -0.3, "rev-vdW-DF2": -0.11, "RPBE": 0.37, "ωB97M-V on a cluster": -0.05}], "agreement": {"margin": 0.03, "all methods but RPBE and ωB97M-V on a cluster and CCSD(T) on a cluster": {"on_each_member's_sign": {"agree": 2, "disagree": 0}, "on_each_pair's_order": {"agree": 1, "disagree": 0}}, "all methods": {"on_each_member's_sign": {"agree": 0, "disagree": 2}, "on_each_pair's_order": {"agree": 1, "disagree": 0}}, "HSE06-D3(BJ) against r²SCAN+rVV10": {"on_each_member's_sign": {"agree": 2, "disagree": 0}, "on_each_pair's_order": {"agree": 1, "disagree": 0}, "mean_difference": 0.02, "mean_absolute_difference_as_percent_of_the_mean_size": 5.1, "mean_absolute_difference_in_changes_between_members_as_percent_of_their_mean_size": 0.0}, "rev-vdW-DF2 against r²SCAN+rVV10": {"on_each_member's_sign": {"agree": 2, "disagree": 0}, "on_each_pair's_order": {"agree": 1, "disagree": 0}, "mean_difference": 0.185, "mean_absolute_difference_as_percent_of_the_mean_size": 46.8, "mean_absolute_difference_in_changes_between_members_as_percent_of_their_mean_size": 33.3}, "RPBE against r²SCAN+rVV10": {"on_each_member's_sign": {"agree": 0, "disagree": 2}, "on_each_pair's_order": {"agree": 1, "disagree": 0}, "mean_difference": 0.615, "mean_absolute_difference_as_percent_of_the_mean_size": 155.7, "mean_absolute_difference_in_changes_between_members_as_percent_of_their_mean_size": 100.0}, "ωB97M-V on a cluster against r²SCAN+rVV10": {"on_each_member's_sign": {"agree": 2, "disagree": 0}, "on_each_pair's_order": {"agree": 1, "disagree": 0}, "mean_difference": 0.27, "mean_absolute_difference_as_percent_of_the_mean_size": 68.4, "mean_absolute_difference_in_changes_between_members_as_percent_of_their_mean_size": 0.0}}}, {"quantity": "the adsorption energy, in eV", "methods_and_checks": ["Plane-wave PAW DFT on slabs in the DFT code, with no zero-point terms. A learned potential proposed the structures, r²SCAN+rVV10 converged them, and any other method is a single point on those. This sort of step missed our check against measurements. Against 3 measured activation energies of hydrides' and HCl's sticking on Si(001) and Ge(001), with zero-point terms added and the lowest of our mechanisms for each, r²SCAN+rVV10 was off by 0.33 eV on average (98% of their mean size), and too low in each. On the same structures the error was 0.26 eV (77%) in HSE06-D3(BJ), 0.21 eV (62%) in rev-vdW-DF2, 0.19 eV (57%) in RPBE. An apparent activation energy of sticking is only a rough measure of the saddle's energy from the gas. RPBE has no dispersion term, so can put a state that dispersion binds, as it does a large adsorbed molecule, far too high. The methods' agreement is therefore also counted without it. A value “on a cluster” is a hybrid's on the slab, corrected to the named method on a cluster that is cut from it, and so isn't independent of that hybrid's."], "members": [{"member": "(001)-2×1, at the two atoms of one dimer (bare Ge and bare Ge)", "r²SCAN+rVV10": -0.67, "HSE06-D3(BJ)": -0.72, "rev-vdW-DF2": -0.59, "RPBE": -0.23, "ωB97M-V on a cluster": -0.7}, {"member": "(110), at two bonded surface atoms (bare Ge and bare Ge)", "r²SCAN+rVV10": -0.72, "CCSD(T) on a cluster": -0.71, "HSE06-D3(BJ)": -0.81, "rev-vdW-DF2": -0.61, "RPBE": -0.11, "ωB97M-V on a cluster": -0.76}], "agreement": {"margin": 0.03, "all methods but RPBE and ωB97M-V on a cluster and CCSD(T) on a cluster": {"on_each_member's_sign": {"agree": 2, "disagree": 0}, "on_each_pair's_order": {"agree": 0, "disagree": 0, "too_close_to_tell": 1}}, "all methods": {"on_each_member's_sign": {"agree": 2, "disagree": 0}, "on_each_pair's_order": {"agree": 0, "disagree": 1}}, "HSE06-D3(BJ) against r²SCAN+rVV10": {"on_each_member's_sign": {"agree": 2, "disagree": 0}, "on_each_pair's_order": {"agree": 1, "disagree": 0}, "mean_difference": -0.07, "mean_absolute_difference_as_percent_of_the_mean_size": 10.1, "mean_absolute_difference_in_changes_between_members_as_percent_of_their_mean_size": 80.0}, "rev-vdW-DF2 against r²SCAN+rVV10": {"on_each_member's_sign": {"agree": 2, "disagree": 0}, "on_each_pair's_order": {"agree": 0, "disagree": 0, "too_close_to_tell": 1}, "mean_difference": 0.095, "mean_absolute_difference_as_percent_of_the_mean_size": 13.7, "mean_absolute_difference_in_changes_between_members_as_percent_of_their_mean_size": 60.0}, "RPBE against r²SCAN+rVV10": {"on_each_member's_sign": {"agree": 2, "disagree": 0}, "on_each_pair's_order": {"agree": 0, "disagree": 1}, "mean_difference": 0.525, "mean_absolute_difference_as_percent_of_the_mean_size": 75.5, "mean_absolute_difference_in_changes_between_members_as_percent_of_their_mean_size": 340.0}, "ωB97M-V on a cluster against r²SCAN+rVV10": {"on_each_member's_sign": {"agree": 2, "disagree": 0}, "on_each_pair's_order": {"agree": 1, "disagree": 0}, "mean_difference": -0.035, "mean_absolute_difference_as_percent_of_the_mean_size": 5.0, "mean_absolute_difference_in_changes_between_members_as_percent_of_their_mean_size": 20.0}}}, {"quantity": "the reaction energy, in eV", "methods_and_checks": ["Plane-wave PAW DFT on slabs in the DFT code, with no zero-point terms. A learned potential proposed the structures, r²SCAN+rVV10 converged them, and any other method is a single point on those. This sort of step missed our check against measurements. Against 3 measured activation energies of hydrides' and HCl's sticking on Si(001) and Ge(001), with zero-point terms added and the lowest of our mechanisms for each, r²SCAN+rVV10 was off by 0.33 eV on average (98% of their mean size), and too low in each. On the same structures the error was 0.26 eV (77%) in HSE06-D3(BJ), 0.21 eV (62%) in rev-vdW-DF2, 0.19 eV (57%) in RPBE. An apparent activation energy of sticking is only a rough measure of the saddle's energy from the gas. RPBE has no dispersion term, so can put a state that dispersion binds, as it does a large adsorbed molecule, far too high. The methods' agreement is therefore also counted without it. A value “on a cluster” is a hybrid's on the slab, corrected to the named method on a cluster that is cut from it, and so isn't independent of that hybrid's."], "members": [{"member": "(001)-2×1, at the two atoms of one dimer (bare Ge and bare Ge)", "r²SCAN+rVV10": -1.88, "HSE06-D3(BJ)": -1.9, "rev-vdW-DF2": -1.49, "RPBE": -1.17, "ωB97M-V on a cluster": -1.92}, {"member": "(110), at two bonded surface atoms (bare Ge and bare Ge)", "r²SCAN+rVV10": -1.86, "CCSD(T) on a cluster": -1.91, "HSE06-D3(BJ)": -1.92, "rev-vdW-DF2": -1.45, "RPBE": -1.03, "ωB97M-V on a cluster": -1.93}], "agreement": {"margin": 0.03, "all methods but RPBE and ωB97M-V on a cluster and CCSD(T) on a cluster": {"on_each_member's_sign": {"agree": 2, "disagree": 0}, "on_each_pair's_order": {"agree": 0, "disagree": 0, "too_close_to_tell": 1}}, "all methods": {"on_each_member's_sign": {"agree": 2, "disagree": 0}, "on_each_pair's_order": {"agree": 0, "disagree": 0, "too_close_to_tell": 1}}, "HSE06-D3(BJ) against r²SCAN+rVV10": {"on_each_member's_sign": {"agree": 2, "disagree": 0}, "on_each_pair's_order": {"agree": 0, "disagree": 0, "too_close_to_tell": 1}, "mean_difference": -0.04, "mean_absolute_difference_as_percent_of_the_mean_size": 2.1, "mean_absolute_difference_in_changes_between_members_as_percent_of_their_mean_size": null}, "rev-vdW-DF2 against r²SCAN+rVV10": {"on_each_member's_sign": {"agree": 2, "disagree": 0}, "on_each_pair's_order": {"agree": 0, "disagree": 0, "too_close_to_tell": 1}, "mean_difference": 0.4, "mean_absolute_difference_as_percent_of_the_mean_size": 21.4, "mean_absolute_difference_in_changes_between_members_as_percent_of_their_mean_size": null}, "RPBE against r²SCAN+rVV10": {"on_each_member's_sign": {"agree": 2, "disagree": 0}, "on_each_pair's_order": {"agree": 0, "disagree": 0, "too_close_to_tell": 1}, "mean_difference": 0.77, "mean_absolute_difference_as_percent_of_the_mean_size": 41.2, "mean_absolute_difference_in_changes_between_members_as_percent_of_their_mean_size": null}, "ωB97M-V on a cluster against r²SCAN+rVV10": {"on_each_member's_sign": {"agree": 2, "disagree": 0}, "on_each_pair's_order": {"agree": 0, "disagree": 0, "too_close_to_tell": 1}, "mean_difference": -0.055, "mean_absolute_difference_as_percent_of_the_mean_size": 2.9, "mean_absolute_difference_in_changes_between_members_as_percent_of_their_mean_size": null}}}]}